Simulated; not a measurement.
{"formula": "KBi3O4Br2", "space_group": "Amm2", "property": "relaxed structure and formation energy", "method": {"name": "r²SCAN", "program": "dft", "known_error": "On oxides and halides in our tests, it missed measured formation enthalpies by 0.07 eV per atom and volumes by 1% on average. Its competing phases and elements may have used any of our builds. Put on one zero, their energies agreed within 0.13 meV per atom in nine of ten, but about one magnetic run in fifty ended in another state."}, "notes": ["A learned potential took the relaxation's first steps, and DFT finished it. No distortion of lower symmetry was looked for, except any that an order of spins or orbitals brings, so the crystal may be unstable against one.", "The values with spin–orbit coupling rest on a further run, with no atom moved. All the others leave it out. In our tests on four compounds of Pb, formation energies lay 0.12 eV per atom below measured enthalpies on average without the coupling, and 0.03 below with it.", "The hull is built from a list of measured and predicted phases of these elements, in the same method. Most of those were relaxed by a learned potential and then loosely by DFT, which in a few left the potential's cell as it was.", "Without spin–orbit coupling, which lowers free atoms of Tl, Pb, Bi and Po, the cohesive energy is too high.", "A label such as Bi1 counts that element's sites, in the structure's order.", "The formation energy is relative to bcc K, rhombohedral Bi, O₂ molecules and solid Br₂.", "With spin–orbit coupling a gap in r²SCAN is usually too narrow, so it needn't be nearer the real one than the gap without."], "values": {"formation_energy_eV_per_atom": -1.44, "energy_above_hull_meV_per_atom": 8, "cohesive_energy_eV_per_atom": 3.61, "band_gap_eV": 2.76, "gap_is_direct": false, "least_direct_gap_eV": 3.04, "density_g_per_cm3": 7.09, "volume_Å3_per_atom": 20.83, "magnetic_order": "none", "formation_energy_with_spin_orbit_eV_per_atom": -1.309, "band_gap_with_spin_orbit_eV": 2.31, "least_direct_gap_with_spin_orbit_eV": 2.7, "dimensions_of_bonding": 3, "is_polar": true, "nearest_neighbours_Å": {"Bi–O": 2.2, "K–O": 2.69, "K–Br": 3.28}, "neighbours": {"K": "4 O at 2.69 Å and 4 Br (2 at 3.28 and 2 at 3.36 Å) [KO₄Br₄ square antiprism]", "Bi1 and Bi3": "4 O at 2.25 to 2.26 Å and 4 Br at 3.44 to 3.54 Å", "Bi2": "4 O at 2.20 Å [BiO₄, all to one side, with angles of 75 and 118°]", "O": "3 Bi (1 at 2.20, 1 at 2.25 and 1 at 2.26 Å) and 1 K at 2.69 Å", "Br1": "2 K at 3.36 Å and 4 Bi at 3.44 Å", "Br2": "2 K at 3.28 Å and 6 Bi (2 at 3.52, 2 at 3.54 and 2 at 3.61 Å)"}, "shortest_distances_of_other_pairs_Å": {"Bi–Bi": 3.56, "K–Bi": 3.84}, "lowest_mixture_of_other_formulas": [{"formula": "Bi24O31Br10", "space_group": "P1", "share_of_atoms": 0.65, "formation_energy_eV_per_atom": -1.3, "structure_is_from": "the Materials Project"}, {"formula": "KBr", "space_group": "Fm-3m", "share_of_atoms": 0.18, "formation_energy_eV_per_atom": -1.988, "structure_is_from": "the Materials Project"}, {"formula": "KBi6O9Br", "space_group": "Ia-3d", "share_of_atoms": 0.17, "formation_energy_eV_per_atom": -1.39, "structure_is_from": "the Materials Project"}], "energy_above_that_mixture_meV_per_atom": 0}, "structure": {"cell": {"a": 5.625, "b": 5.616, "c": 13.19}, "sites": [["K", "2a", 0, 0, 0], ["Bi", "2a", 0, 0, 0.2909], ["Bi", "2b", 0.5, 0, 0.4564], ["Bi", "2b", 0.5, 0, 0.7899], ["O", "8f", 0.2616, 0.2381, 0.3709], ["Br", "2a", 0, 0, 0.6403], ["Br", "2b", 0.5, 0, 0.1285]], "relaxed_in": "r²SCAN", "before_relaxation": {"source": "a calculated one, made by putting other elements into a structure from the Materials Project or the Crystallography Open Database and relaxing it with the learned potential PET-OMat", "space_group": "Amm2", "cell": {"a": 5.687, "b": 5.672, "c": 13.532}, "sites": [["K", "2a", 0, 0, 0], ["Bi", "2a", 0, 0, 0.2908], ["Bi", "2b", 0.5, 0, 0.4536], ["Bi", "2b", 0.5, 0, 0.7899], ["O", "8f", 0.2605, 0.2394, 0.3706], ["Br", "2a", 0, 0, 0.6441], ["Br", "2b", 0.5, 0, 0.1317]]}}, "notes_on_the_results": {"notes": ["Through their 4 O and 4 Br, Bi1 and Bi3 each share faces with 4 Bi, edges with 2 Bi, and corners with 4 Bi. Through its 4 O, Bi2 shares edges with 4 Bi. That count leaves out K.", "The crystal lies 8 meV per atom above another structure of this formula, one built by analogy with a form of LiBi₃O₄Br₂, in space group Cmcm. That structure has a formation energy of −1.448 eV per atom and 20.8 Å³ per atom, and is listed with 20 atoms in its primitive cell. On its own mesh of k-points, that structure's gap is 2.9 eV in r²SCAN.", "No moments survive from a start with parallel spins.", "The band gap is indirect, from a point near k = (0.39, 0.33, 1) to the zone-boundary point k = (0, 0, 1). The least direct gap lies at the zone-boundary point k = (0, 0, 1). Here k is in the reciprocal axes of the conventional cell.", "Without spin–orbit coupling, a wide gap in r²SCAN of an oxide of Bi is typically within about 10% of the measured edge of absorption."]}, "run_times": {"relaxation_and_ground_state": ["The learned potential PET-MAD, first guess at the structure, which DFT may not use (10 atoms): 9 s on 4 vCPUs (Intel Xeon).", "r²SCAN single point, 3 runs (10 atoms): from 11 s (36 k-points) to 26 s (200 k-points) on 4 vCPUs (Intel Xeon), summing to 59 s.", "r²SCAN relaxation (10 atoms, 48 k-points, 4 steps): 21 s on 4 vCPUs (Intel Xeon).", "r²SCAN single point with band energies, 2 runs (10 atoms, 48 k-points): 8 s (bands at 14 k-points) and 41 s (bands at 63 k-points) on 4 vCPUs.", "r²SCAN+SOC single point with band energies, 2 runs (10 atoms, 36 k-points): 7 s (with a search for the band edges over many further k-points) and 12 s (bands at 11 k-points) on 16 vCPUs.", "Together these used 14 vCPU-minutes."]}}